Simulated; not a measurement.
{"material": "amorphous TeO₂", "defect": "Zr in place of Te", "method": "These results are calculated by density functional theory, in the hybrid HSE06 unless a key names another functional. The film is modelled by 6 periodic cells, with no surface, which were chosen from 8 for a low energy and a wide gap. First the learned potential PET-MAD-S 1.6 quenched them from the melt at about 50 K/ps, with springs to keep hot anions from pairing. r²SCAN then aged each by keeping whichever of over 100 local disturbances lowered it, and r²SCAN+rVV10 relaxed it to zero stress. Plain r²SCAN then relaxed its atoms once more. Each site is a random Te atom of a cell. The film only relaxes about the defect, and isn't melted or annealed with it, so an impurity that was there during growth may be bonded otherwise. Our plane-wave PAW DFT code relaxed each charge at fixed volume and spin, first in r²SCAN (500 eV) from distorted starts and from the neighbouring charges' structures, and then in HSE06 (450 eV) from the best of those, at Γ. Spin–orbit coupling and zero-point motion are left out. Charged cells have Kumagai and Oba's correction, and vertical levels that of Gake et al., both in our own code, with the film's dielectric constants from perturbation theory in r²SCAN, at Γ in one to three of its cells.", "known_error": "In our tests, mostly on vacancies, H and main-group guests in oxides and nitrides, a site's thermodynamic level in HSE06 moved by 0.05 eV in VASP at the same structures (root mean square), by 0.2 in a cell four times as large, and by 0.2 with 60% more starts, which moved a mean of six sites by 0.1. Most hardly moved, and a few by 1 eV or more. Those starts moved HSE06's vertical levels by 0.4 eV, and formation energies in both HSE06 and r²SCAN by 0.2, apart from two sites in Si₃N₄. Where we compared them, HSE06's gaps of such cells lay from about 1.5 eV under measured ones (SiO₂ and AlN) to about 1 over (Nb₂O₅), so whether a level near an edge is in a real film's gap isn't settled.", "check_against_measurements": "In HSE06, eleven vertical levels in amorphous oxides were 0.9 eV from measured absorption, photoemission and detrapping energies (root mean square), which misses our bar of 0.6, though an absorption also has the attraction that these leave out. The error in a change was 1.2 eV, against 2.1 for predicting none. HSE06's thermodynamic levels in two silicate glasses failed against redox potentials in melts: under 80% of pairs were in order, and changes were worse than predicting none. A melt compensates each charge and these cells don't, and the errors follow the defect's charge, by about 1 eV for each unit.", "definitions": "A level is the Fermi level at which two relaxed charges are equal in energy, whatever barrier lies between them. A vertical level keeps the atoms of its first charge, and has no attraction between electron and hole. Each method's edges are its own highest filled and lowest empty levels of the same cell with nothing added. They can be tail states, and they and the film's own traps can lie on the miscoordinated atoms that a fast quench leaves. U is the level at which a charge gains an electron less that at which it loses one. It is given only at sites where every carrier is on or beside the defect, and the spin on the Zr changes in both steps with no bond between anions made or broken, so its mean needn't be the difference of the mean levels. A carrier counts as spread if under about half of it lies in a sphere of 15 atoms' volume. So small a cell can't hold a shallow, hydrogen-like state. A state with no unpaired electron is spin-restricted. Each method has its own state of each charge, which is the lowest that it found, except that one with a spread carrier has to be 0.7 eV lower to count, and one with a carrier trapped elsewhere 0.5 eV. Charges that weren't tried can be lower, as the film itself can trap further carriers. A bond is any contact within 0.45 Å of the covalent radii's sum that no third atom bridges at over 80°. Formation energies have the Fermi level at the method's own valence edge, and exchange atoms with ω-Zr and trigonal Te. They leave out what the glass itself gained, where undoing the defect shows a gain. If the Zr held all the change, its formal valence would be the charge plus 4. An atom's spin or share is that in its Voronoi cell.", "charges_tried": ["+1", "0", "−1"], "site": "5 of 6", "place_angstrom": [3.09, 9.16, 7.18], "bonds_of_the_Te_that_was_there_in_r2scan": "O at 1.91, O at 2.01, O at 2.05, O at 2.06 Å", "the_host_cells_atoms_by_number_of_bonds_in_r2scan": {"O": {"1": 1, "2": 65, "3": 2}, "Te": {"3": 4, "4": 25, "5": 5}}, "structure_before_relaxing_made_from_the_r2scan_host": {"lattice_angstrom": [[12.574, 0.032, -0.291], [0.032, 11.665, -0.038], [-0.258, -0.028, 11.181]], "positions_angstrom": {"O1": [0.52, 10.68, 10.92], "O2": [9.91, 9.44, 11.04], "O3": [12.0, 6.35, 7.0], "O4": [8.89, 9.52, 8.34], "O5": [4.93, 3.18, 3.25], "O6": [6.46, -0.12, 7.55], "O7": [4.6, 9.56, 8.52], "O8": [0.68, 1.21, 1.85], "O9": [9.01, 0.64, 2.84], "O10": [11.09, 11.69, 1.12], "O11": [9.61, 11.72, 9.86], "O12": [6.36, 7.55, 6.19], "O13": [-0.22, 10.76, 5.29], "O14": [4.66, 12.08, 9.46], "O15": [1.42, 6.63, 9.07], "O16": [10.98, 7.54, 3.97], "O17": [11.36, 1.47, 5.53], "O18": [5.61, 6.87, 1.09], "O19": [7.03, 4.69, 2.58], "O20": [1.68, 0.6, 4.21], "O21": [7.21, 0.38, 4.92], "O22": [8.12, 9.42, 5.86], "O23": [4.59, 0.65, 3.87], "O24": [3.28, 0.11, 6.55], "O25": [2.53, 8.53, 4.22], "O26": [6.28, 4.88, 5.24], "O27": [0.02, 3.37, 7.54], "O28": [4.79, 9.3, 2.68], "O29": [5.61, 9.98, 0.07], "O30": [5.69, 5.47, 7.79], "O31": [7.09, 2.93, 7.93], "O32": [1.32, 0.84, 9.11], "O33": [3.72, 7.37, 7.41], "O34": [8.34, 7.42, 3.87], "O35": [7.58, 5.13, 9.59], "O36": [7.89, 8.66, 1.48], "O37": [6.65, 11.11, 2.4], "O38": [5.49, 1.29, 0.87], "O39": [0.52, 7.61, 2.52], "O40": [2.51, 8.98, 1.06], "O41": [3.1, 2.18, 10.62], "O42": [5.11, 4.01, 11.7], "O43": [0.84, 6.34, 4.96], "O44": [9.68, 4.63, 2.77], "O45": [0.65, 10.22, 2.67], "O46": [10.0, 9.7, 2.61], "O47": [5.34, 10.16, 5.55], "O48": [10.81, 9.16, 6.41], "O49": [1.93, 9.74, 8.71], "O50": [10.05, 4.81, 7.82], "O51": [2.04, 5.76, 11.63], "O52": [7.14, 1.06, 10.08], "O53": [2.51, 4.11, 2.59], "O54": [10.71, 2.78, 1.19], "O55": [10.77, 4.08, 5.16], "O56": [1.33, 8.16, 6.81], "O57": [4.98, 7.26, 4.18], "O58": [8.3, 6.22, 0.66], "O59": [10.3, 7.45, 8.75], "O60": [10.53, 5.27, -0.52], "O61": [3.19, 4.52, 9.29], "O62": [9.31, 2.81, 9.74], "O63": [8.18, 2.91, 4.42], "O64": [10.93, 11.56, 7.61], "O65": [2.87, 2.57, 7.71], "O66": [3.0, 2.61, 5.1], "O67": [12.52, 3.76, 3.04], "O68": [0.62, 3.38, 0.46], "Te69": [6.67, 8.85, 4.73], "Te70": [9.38, 10.82, 1.13], "Te71": [9.65, 7.74, 2.56], "Te72": [0.66, 9.06, 1.11], "Te73": [5.09, 2.16, 10.44], "Te74": [8.06, 4.77, 4.2], "Te75": [10.74, 3.15, 3.32], "Te76": [2.0, 1.42, 6.29], "Te77": [2.12, -0.57, 10.08], "Te78": [0.92, 4.69, 1.84], "Te79": [2.96, 6.22, 10.08], "Te80": [5.95, 10.69, 9.18], "Te81": [5.45, 0.39, 5.89], "Te82": [9.3, 8.22, 6.93], "Te83": [7.28, 1.23, 3.2], "Te84": [7.06, 7.59, 0.18], "Te85": [10.67, 11.23, 5.78], "Te86": [1.27, 6.26, 6.94], "Te87": [11.96, 1.75, 0.25], "Te88": [10.88, 2.98, 6.72], "Te89": [5.0, 6.13, 6.02], "Te90": [8.67, 4.44, 11.09], "Te91": [3.6, 7.85, 2.86], "Te92": [8.45, 1.45, 8.8], "Te93": [0.02, 11.86, 3.44], "Te94": [11.26, 5.83, 8.82], "Te95": [3.37, 2.03, 3.28], "Te96": [0.31, 8.09, 4.4], "Te97": [7.46, 4.74, 7.73], "Te98": [5.14, 4.82, 2.17], "Te99": [10.5, 10.14, 9.27], "Te100": [1.91, 2.93, 9.31], "Te101": [4.96, 10.93, 1.55], "Zr102": [3.09, 9.16, 7.18]}}, "gap_in_hse06_ev": 3.88, "gap_in_r2scan_ev": 3.06, "levels": [{"charges": "+1/0", "above_valence_edge_in_hse06_ev": 0.53, "below_conduction_edge_in_hse06_ev": 3.35, "above_valence_edge_in_r2scan_ev": 0.1, "notes_on_hse06": ["Here a carrier lies mainly on the film's atoms beyond the defect's first neighbours at charge +1, in a trap that the film has anyway or that the defect made."]}, {"charges": "0/−1", "above_valence_edge_in_hse06_ev": 2.81, "below_conduction_edge_in_hse06_ev": 1.06, "above_valence_edge_in_r2scan_ev": 2.31, "notes_on_hse06": ["Here a carrier lies mainly on the film's atoms beyond the defect's first neighbours at charge −1, in a trap that the film has anyway or that the defect made."]}], "states_in_hse06": [{"charge": "+1", "unpaired_electrons": 1, "carriers": "some trapped elsewhere in the film", "lowest_of_the_charges_tried_at_fermi_levels": "below 0.53 eV", "formation_energy_in_r2scan_ev": -8.33, "correction_included_in_hse06_ev": 0.03, "bonds_of_the_added_Zr": "O at 2.06, O at 2.06, O at 2.12, O at 2.13, O at 2.17, O at 2.34, O at 2.37 Å", "atoms_with_most_spin": [{"atom": "Te89", "spin": 0.33, "from_the_added_atom_angstrom": 3.8, "bonds": "O at 1.88, O at 1.94, O at 1.96, O at 2.00, O at 2.00 Å"}, {"atom": "O33", "spin": 0.2, "from_the_added_atom_angstrom": 2.1, "bonds": "Te at 1.88, Zr at 2.12 Å"}, {"atom": "O26", "spin": 0.2, "from_the_added_atom_angstrom": 5.7, "bonds": "Te at 1.96, Te at 2.12 Å"}, {"atom": "O57", "spin": 0.1, "from_the_added_atom_angstrom": 3.9, "bonds": "Te at 2.00, Te at 2.08, Te at 2.44 Å"}], "other_minima": [{"uncorrected_energy_over_this_in_hse06_ev": 0.16, "unpaired_electrons": 1}], "unpaired_electrons_tried_in_either_method": [1], "starts": {"HSE06": 4, "r²SCAN": 13}, "largest_force_ev_per_angstrom": 0.018, "relaxed_positions_of_atoms_that_moved_over_0.15_angstrom": {"O1": [0.62, 10.36, 10.91], "O3": [12.23, 6.41, 7.12], "O7": [4.54, 9.68, 8.38], "O12": [6.74, 7.44, 6.13], "O15": [1.79, 6.7, 9.04], "O22": [8.33, 9.41, 5.86], "O24": [3.07, -0.17, 6.32], "O25": [2.85, 8.89, 4.56], "O26": [6.32, 4.8, 5.38], "O28": [4.97, 9.23, 2.69], "O32": [1.06, 0.9, 9.48], "O33": [4.08, 7.49, 6.93], "O39": [0.81, 7.62, 2.74], "O40": [2.64, 9.09, 1.42], "O42": [4.91, 4.01, 11.75], "O45": [0.42, 10.16, 2.66], "O47": [5.22, 10.11, 5.71], "O49": [1.91, 10.19, 8.34], "O50": [10.23, 4.88, 7.81], "O51": [2.17, 5.68, 11.55], "O56": [1.58, 8.21, 6.81], "O57": [5.14, 7.21, 4.26], "O59": [10.49, 7.5, 8.78], "O61": [3.22, 4.35, 9.15], "O65": [2.78, 2.15, 7.75], "O66": [2.96, 2.43, 5.15], "O67": [12.49, 3.92, 2.98], "Te69": [6.97, 8.77, 4.73], "Te71": [9.58, 7.86, 2.43], "Te72": [0.8, 8.97, 1.2], "Te76": [1.86, 1.25, 6.21], "Te79": [3.2, 5.99, 10.06], "Te82": [9.48, 8.2, 7.03], "Te86": [1.48, 6.37, 6.98], "Te89": [5.19, 6.27, 6.02], "Te91": [3.61, 8.02, 3.12], "Te94": [11.41, 5.86, 8.85], "Te96": [0.2, 8.08, 4.51], "Zr102": [3.24, 9.43, 6.8]}}, {"charge": "0", "unpaired_electrons": 0, "lowest_of_the_charges_tried_at_fermi_levels": "above 0.53 eV and below 2.81 eV", "formation_energy_in_r2scan_ev": -8.23, "bonds_of_the_added_Zr": "O at 2.07, O at 2.07, O at 2.07, O at 2.15, O at 2.19, O at 2.35, O at 2.35 Å", "unpaired_electrons_tried_in_either_method": [0], "starts": {"HSE06": 2, "r²SCAN": 8}, "largest_force_ev_per_angstrom": 0.036, "relaxed_positions_of_atoms_that_moved_over_0.15_angstrom": {"O1": [0.57, 10.42, 10.89], "O3": [12.24, 6.42, 7.16], "O5": [4.84, 3.19, 3.39], "O7": [4.54, 9.73, 8.42], "O12": [6.68, 7.33, 6.08], "O15": [1.81, 6.76, 9.05], "O19": [6.88, 4.73, 2.8], "O24": [3.09, -0.16, 6.35], "O25": [2.85, 8.91, 4.56], "O26": [6.62, 4.57, 5.66], "O27": [0.15, 3.23, 7.39], "O28": [4.95, 9.3, 2.65], "O30": [5.75, 5.58, 7.87], "O32": [1.09, 0.94, 9.47], "O33": [4.08, 7.53, 6.95], "O35": [7.51, 5.02, 9.69], "O39": [0.76, 7.62, 2.71], "O40": [2.6, 9.1, 1.33], "O42": [4.98, 4.01, 11.83], "O45": [0.46, 10.18, 2.68], "O47": [5.21, 10.1, 5.72], "O49": [1.9, 10.2, 8.35], "O50": [10.32, 4.8, 7.84], "O51": [2.2, 5.67, 11.53], "O56": [1.56, 8.25, 6.8], "O57": [5.14, 7.32, 4.23], "O61": [3.25, 4.39, 9.13], "O63": [8.31, 2.82, 4.34], "O65": [2.81, 2.18, 7.77], "O66": [2.94, 2.44, 5.19], "O67": [12.53, 3.9, 2.95], "Te69": [6.88, 8.69, 4.71], "Te71": [9.56, 7.8, 2.45], "Te72": [0.78, 9.0, 1.19], "Te76": [1.86, 1.25, 6.26], "Te79": [3.23, 6.03, 10.05], "Te86": [1.48, 6.41, 6.99], "Te91": [3.64, 8.04, 3.13], "Te94": [11.4, 5.87, 8.9], "Te96": [0.18, 8.07, 4.49], "Te98": [5.0, 4.82, 2.28], "Zr102": [3.25, 9.43, 6.82]}}, {"charge": "−1", "unpaired_electrons": 1, "carriers": "some trapped elsewhere in the film", "lowest_of_the_charges_tried_at_fermi_levels": "above 2.81 eV", "formation_energy_in_r2scan_ev": -5.92, "correction_included_in_hse06_ev": 0.04, "bonds_of_the_added_Zr": "O at 2.05, O at 2.06, O at 2.09, O at 2.15, O at 2.16, O at 2.33, O at 2.33 Å", "atoms_with_most_spin": [{"atom": "Te72", "spin": 0.62, "from_the_added_atom_angstrom": 6.1, "bonds": "O at 1.90, O at 2.08, O at 2.08, O at 2.39 Å"}, {"atom": "O45", "spin": 0.11, "from_the_added_atom_angstrom": 4.9, "bonds": "Te at 1.83, Te at 2.39, Te at 2.45 Å"}], "unpaired_electrons_tried_in_either_method": [1], "starts": {"HSE06": 2, "r²SCAN": 10}, "largest_force_ev_per_angstrom": 0.038, "relaxed_positions_of_atoms_that_moved_over_0.15_angstrom": {"O1": [0.65, 10.08, 10.69], "O3": [12.23, 6.47, 7.16], "O5": [4.84, 3.21, 3.39], "O7": [4.52, 9.72, 8.4], "O8": [0.63, 1.01, 1.84], "O12": [6.72, 7.32, 6.06], "O15": [1.83, 6.68, 9.04], "O16": [10.99, 7.69, 3.79], "O19": [6.89, 4.74, 2.78], "O22": [8.26, 9.32, 5.85], "O24": [3.12, -0.17, 6.24], "O25": [2.84, 8.88, 4.52], "O26": [6.64, 4.57, 5.62], "O27": [0.11, 3.26, 7.44], "O28": [4.95, 9.31, 2.63], "O32": [1.06, 0.86, 9.6], "O33": [4.12, 7.54, 6.89], "O39": [0.87, 7.49, 2.71], "O40": [2.6, 9.15, 1.48], "O42": [5.01, 3.99, 11.82], "O45": [0.39, 10.05, 2.88], "O46": [9.77, 9.77, 2.58], "O47": [5.22, 10.1, 5.68], "O49": [1.92, 10.3, 8.18], "O50": [10.3, 4.86, 7.85], "O51": [2.27, 5.56, 11.53], "O56": [1.59, 8.23, 6.81], "O57": [5.19, 7.34, 4.21], "O59": [10.43, 7.49, 8.83], "O61": [3.24, 4.3, 9.1], "O63": [8.31, 2.82, 4.33], "O65": [2.78, 2.05, 7.81], "O66": [2.94, 2.44, 5.21], "O67": [12.53, 3.89, 2.96], "Te69": [6.88, 8.66, 4.65], "Te70": [9.28, 10.91, 1.06], "Te71": [9.56, 7.86, 2.41], "Te72": [0.83, 8.65, 0.99], "Te76": [1.84, 1.19, 6.22], "Te77": [2.08, -0.71, 9.91], "Te79": [3.24, 5.94, 10.01], "Te86": [1.44, 6.39, 6.94], "Te91": [3.59, 8.07, 3.03], "Te93": [-0.08, 11.72, 3.45], "Te94": [11.41, 5.9, 8.91], "Te98": [5.01, 4.82, 2.26], "Te100": [1.87, 2.75, 9.31], "Zr102": [3.27, 9.41, 6.75]}}]}